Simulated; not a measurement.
{"material": "Fm-3m VH₂(111) on P6₃/mcm Y₅Si₃(0001)", "family": "joints between two conductors", "design": {"substrate": "Y5Si3", "film": "VH2", "fit": 1}, "method": "One abrupt interface between two stoichiometric slabs in vacuum, at 0 K, with the film strained to the substrate. Indices are on the axes of each space group's standard setting. Each crystal was relaxed beforehand in r²SCAN+rVV10 in VASP. The learned potential PET-MAD ranked its faces and endings, and with D3 chose the arrangement, and but for magnetic metals and some other magnets set the film's thinning and inner displacements and each slab's far face, which DFT holds as they are. r²SCAN+rVV10 in our DFT code (PAW, 480 eV, dipole correction) relaxed up to 6 Å on each side of the interface, and the same atoms of each slab alone, for up to three pairs of endings. The values are those of the pair with the highest work of separation less the cost of its two cuts, which is the potential's less what the bare slabs gain in DFT.", "check_against_measurements": {"summary": "The works were compared with published values for 30 pairs. The 6 pairs of solid elements, whose values rest on estimated surface energies, were 0.27 J/m² off (root mean square), but the 24 of a metal on a carbide, nitride or boride, mostly measured as liquid drops and then raised by 28% (the median by which the solid metals' calculated surface energies exceed their liquids' measured surface tensions), were 1.3 J/m² too high on average, and their differences hardly beat predicting none (1.15 against 1.26 J/m²). The work functions of 41 faces, nearly all of elements, were 0.31 eV off, and 0.11 eV too low on average. Works between other compounds, and the distance, are unchecked. About a fifth of the library was added after this comparison: most of its magnets, ordered alloys and semimetals, every crystal of over 24 atoms, and those with Pr, Nd or a noble gas.", "properties": {"work of separation": {"bar": "missed, with an error in a change of 1.18 J/m², against a bar of 0.45 and 1.44 for predicting no change", "least_change_taken_as_resolved": "1.45 J/m²"}, "contact potential": {"bar": "missed, with an error in a change of 0.41 eV, against a bar of 0.30 and 0.82 for predicting no change", "least_change_taken_as_resolved": "0.45 eV"}}}, "warnings": ["VH₂ is taken to have no magnetic order, and so has no spin here, whether or not r²SCAN would give it a moment.", "Nothing tests how far the two crystals would react in time, or whether this interface could be grown. Other faces, endings or oxygen contents can give very different values."], "substrate": {"formula": "Y5Si3", "space_group": "P6_3/mcm", "lattice_lengths_A": [8.437, 8.437, 6.378], "face": "(0001)", "cells_in_the_ending": 1, "outer_planes_before_relaxing": "Y₂, Y₃Si₃ at 1.6 Å", "on_the_relaxed_bare_face": "each element's outermost atom lies at a depth of 0.0 Å for Y and 1.4 Å for Si", "bare_work_function_eV": 2.42}, "film": {"formula": "VH2", "space_group": "Fm-3m", "lattice_lengths_A": [4.182, 4.182, 4.182], "face": "(111)", "cells_in_the_ending": 1, "outer_planes_before_relaxing": "H, V at 0.6 Å, H at 1.2 Å, H at 2.4 Å", "on_the_relaxed_bare_face": "each element's outermost atom lies at a depth of 0.0 Å for H and 0.9 Å for V", "note": "The lattice lengths are the unstrained crystal's, and the bare levels the strained film's.", "bare_work_function_eV": 4.57}, "fit": "9 cells of VH₂(111) on 1 of Y₅Si₃(0001), with [1-10] along [11-20], in 61.6 Å² and 140 atoms; the film is strained by −4.9% and −4.9% in the plane and +3.5% along its normal", "values": {"work_of_separation_J_per_m2": 1.61, "shortest_distance_across_A": 2.24, "contact_potential_eV": 2.14}, "standard_errors": {"work_of_separation_J_per_m2": 0.01, "contact_potential_eV": 0.64, "shortest_distance_across_A": 0.2}, "definitions": {"work_of_separation_J_per_m2": "The energy to part the interface into two relaxed slabs, with the film still strained.", "shortest_distance_across_A": "The shortest distance between an atom of the substrate and one of the film.", "contact_potential_eV": "The film's work function less the substrate's, on the bare faces that join.", "standard_errors": "Rough allowances for tied endings, a field in a slab, charge in r²SCAN's bands or a semimetal's gap on the k-mesh. They aren't statistical, and leave out the method's own error."}, "search": ["the learned potential PET-MAD, with D3's dispersion, relaxed 32 placings of 3 pairs of endings, and has a work of separation of 1.70 J/m² for this one", "Y₅Si₃ ends, before relaxing and in one cell of its face, in Y₂, Y₃Si₃ at 1.6 Å", "VH₂ ends, before relaxing and in one cell of its face, in H, V at 0.6 Å, H at 1.2 Å, H at 2.4 Å"], "other_endings": ["in the same DFT with Y₅Si₃ ending in Y₃Si₃, Y₂ at 1.6 Å, which ranks 0.06 J/m² behind: contact potential +0.86 eV and work of separation 1.59 J/m², with a bare work function of 3.70 eV for Y₅Si₃ and H–Si nearest across (its joined cell's furthest atom, of V, moved 0.93 Å)", "in the same DFT with Y₅Si₃ ending in Y, Y₃Si₃ at 1.6 Å (the cut goes through a plane of Y₂, and leaves it partly filled, with Y), which ranks 0.19 J/m² behind: contact potential +2.13 eV and work of separation 1.46 J/m², with a bare work function of 2.44 eV for Y₅Si₃ and H–Y nearest across (its joined cell's furthest atom, of V, moved 0.97 Å)", "another pair of endings ties with the first, in this ranking or in the potential's alone, so its values could have come first"], "bonding": "shortest distance across 2.24 Å (H–Y, the film's atom first); contacts within 1.17 times their covalent radii and 0.7 Å of both atoms' shortest: H–Y 9.7 per nm² at 2.24–2.26 Å, V–Y 3.2 per nm² at 2.67 Å", "structure": {"cell_A": [[8.437, 0.0, 0.0], [-4.218, 7.307, 0.0], [0.0, 0.0, 35.84]], "symbols": "Y Y Y Si Si Si Y Y Y Y Y Si Si Si Y Y Y Y Y Si Si Si Y Y Y Y Y Si Si Si Y Y H V H H V H H V H H V H H V H H V H H V H H V H H V H H V H H V H H V H H V H H V H H V H H V H H V H H V H H V H H V H H V H H V H H V H H V H H V H H V H H V H H V H H V H H V H H V H H V H H V H H V H H V H H V H", "substrate_atoms": 32, "positions_from_the_learned_potential_A": [[-3.08, 5.34, 7.09], [1.95, 7.3, 7.09], [1.13, 1.97, 7.09], [6.86, 2.73, 7.17], [-1.06, 7.31, 7.17], [2.64, 4.57, 7.18], [-0.0, 4.87, 8.42], [4.22, 2.43, 8.42], [-1.04, 1.81, 10.12], [-2.13, 7.31, 10.12], [3.17, 5.5, 10.12], [-2.57, 4.45, 10.1], [5.14, 0.0, 10.1], [1.65, 2.86, 10.1], [4.22, 2.44, 11.69], [-0.0, 4.87, 11.69], [-3.19, 5.52, 13.3], [6.38, 0.0, 13.3], [1.03, 1.79, 13.29], [-1.65, 2.86, 13.29], [3.31, 0.0, 13.3], [2.57, 4.44, 13.29], [0.0, 4.87, 14.86], [4.22, 2.44, 14.86], [7.39, 1.8, 16.4], [-2.16, 7.3, 16.38], [3.18, 5.51, 16.41], [5.9, 4.39, 16.4], [5.07, 0.0, 16.39], [1.68, 2.91, 16.4], [4.2, 2.43, 18.0], [-0.01, 4.88, 18.0], [-0.0, 6.48, 28.75], [-1.41, 7.3, 27.88], [-1.41, 5.67, 27.23], [-1.42, 7.3, 26.1], [-1.42, 5.68, 25.41], [-0.01, 6.49, 24.73], [-1.43, 5.69, 23.61], [-0.02, 6.52, 22.95], [-1.42, 7.3, 22.2], [-0.02, 6.55, 21.13], [2.79, 0.01, 20.33], [-1.34, 5.65, 19.62], [2.81, 6.48, 28.75], [1.41, 7.3, 27.88], [1.4, 5.67, 27.23], [1.4, 7.3, 26.1], [1.39, 5.68, 25.41], [2.8, 6.49, 24.73], [1.39, 5.68, 23.61], [2.79, 6.49, 22.89], [1.39, 7.3, 22.19], [2.78, 6.49, 21.04], [5.61, 0.01, 20.33], [1.33, 5.63, 19.61], [-2.81, 6.48, 28.75], [4.22, 7.3, 27.88], [4.22, 5.67, 27.23], [4.21, 7.3, 26.1], [4.21, 5.68, 25.41], [-2.83, 6.49, 24.73], [4.2, 5.71, 23.61], [-2.83, 6.49, 22.88], [4.2, 7.3, 22.17], [-2.82, 6.48, 21.04], [4.2, 7.3, 20.36], [4.18, 5.69, 19.43], [1.41, 4.05, 28.75], [-0.0, 4.86, 27.88], [-0.0, 3.24, 27.23], [-0.01, 4.87, 26.1], [-0.01, 3.25, 25.41], [1.39, 4.06, 24.73], [-0.02, 3.24, 23.61], [1.41, 4.04, 22.95], [-0.02, 4.87, 22.39], [1.45, 4.02, 21.13], [-0.01, 4.86, 20.64], [-0.03, 3.32, 19.6], [4.22, 4.05, 28.75], [2.81, 4.86, 27.88], [2.81, 3.24, 27.23], [2.8, 4.87, 26.1], [2.8, 3.25, 25.41], [4.21, 4.06, 24.73], [2.82, 3.24, 23.62], [4.2, 4.09, 22.94], [2.8, 4.87, 22.2], [4.21, 4.11, 21.13], [2.82, 4.87, 20.33], [2.9, 3.2, 19.64], [-1.41, 4.05, 28.75], [5.62, 4.86, 27.88], [5.62, 3.24, 27.23], [5.61, 4.87, 26.1], [5.61, 3.25, 25.41], [-1.42, 4.06, 24.73], [5.59, 3.23, 23.62], [-1.45, 4.05, 22.95], [5.61, 4.86, 22.19], [-1.48, 4.02, 21.12], [5.59, 4.86, 20.32], [5.52, 3.17, 19.64], [2.81, 1.61, 28.75], [1.41, 2.43, 27.88], [1.4, 0.8, 27.23], [1.4, 2.43, 26.1], [1.39, 0.81, 25.41], [2.8, 1.62, 24.73], [1.36, 0.79, 23.61], [2.77, 1.61, 22.94], [1.39, 2.43, 22.19], [2.73, 1.59, 21.13], [1.4, 2.42, 20.33], [1.38, 0.78, 19.44], [5.62, 1.61, 28.75], [4.22, 2.43, 27.88], [4.22, 0.8, 27.23], [4.21, 2.43, 26.1], [4.21, 0.81, 25.41], [5.61, 1.62, 24.73], [4.2, 0.83, 23.62], [5.64, 1.6, 22.94], [4.2, 2.43, 22.4], [5.67, 1.58, 21.13], [4.2, 2.42, 20.66], [4.19, 0.91, 19.63], [-0.0, 1.61, 28.75], [7.03, 2.43, 27.88], [7.03, 0.8, 27.23], [7.02, 2.43, 26.1], [7.02, 0.81, 25.41], [-0.01, 1.62, 24.73], [7.05, 0.79, 23.61], [-0.02, 1.63, 22.89], [7.01, 2.43, 22.2], [-0.01, 1.63, 21.04], [7.01, 2.41, 20.33], [7.04, 0.81, 19.44]], "relaxed_positions_A": [[-3.08, 5.34, 7.09], [1.95, 7.3, 7.09], [1.13, 1.97, 7.09], [6.86, 2.73, 7.17], [-1.06, 7.31, 7.17], [2.64, 4.57, 7.18], [-0.0, 4.87, 8.42], [4.22, 2.43, 8.42], [-1.04, 1.81, 10.12], [-2.13, 7.31, 10.12], [3.17, 5.5, 10.12], [-2.57, 4.45, 10.1], [5.14, 0.0, 10.1], [1.65, 2.86, 10.1], [4.22, 2.44, 11.69], [0.0, 4.87, 11.69], [-3.19, 5.52, 13.3], [6.38, -0.0, 13.3], [1.04, 1.8, 13.29], [-1.67, 2.88, 13.3], [3.33, -0.0, 13.3], [2.56, 4.44, 13.3], [0.0, 4.88, 14.87], [4.22, 2.44, 14.87], [7.41, 1.78, 16.56], [-2.17, 7.32, 16.57], [3.19, 5.52, 16.6], [5.9, 4.39, 16.38], [5.06, 0.0, 16.38], [1.68, 2.92, 16.41], [4.23, 2.42, 17.99], [-0.01, 4.87, 17.98], [0.02, 6.47, 28.82], [-1.39, 7.28, 27.94], [-1.39, 5.66, 27.29], [-1.4, 7.29, 26.16], [-1.4, 5.67, 25.47], [0.0, 6.48, 24.79], [-1.42, 5.68, 23.66], [0.0, 6.51, 23.01], [-1.41, 7.3, 22.24], [0.01, 6.55, 21.15], [2.8, 0.0, 20.39], [-1.34, 5.66, 19.6], [2.83, 6.47, 28.82], [1.42, 7.28, 27.94], [1.42, 5.66, 27.29], [1.41, 7.29, 26.16], [1.41, 5.67, 25.47], [2.82, 6.48, 24.79], [1.42, 5.68, 23.66], [2.81, 6.49, 22.92], [1.4, 7.31, 22.22], [2.82, 6.5, 21.05], [5.64, 0.01, 20.38], [1.35, 5.63, 19.6], [-2.8, 6.47, 28.82], [4.24, 7.28, 27.94], [4.23, 5.66, 27.29], [4.22, 7.29, 26.16], [4.22, 5.67, 25.47], [-2.81, 6.48, 24.79], [4.21, 5.71, 23.65], [-2.82, 6.48, 22.92], [4.21, 7.3, 22.18], [-2.84, 6.51, 21.05], [4.21, 7.31, 20.28], [4.16, 5.65, 19.39], [1.42, 4.04, 28.82], [0.02, 4.85, 27.94], [0.01, 3.23, 27.29], [0.01, 4.86, 26.16], [0.0, 3.24, 25.47], [1.41, 4.05, 24.79], [-0.0, 3.22, 23.66], [1.41, 4.04, 23.01], [-0.01, 4.87, 22.41], [1.44, 4.02, 21.15], [-0.0, 4.87, 20.65], [-0.03, 3.32, 19.6], [4.24, 4.04, 28.82], [2.83, 4.85, 27.94], [2.83, 3.23, 27.29], [2.82, 4.86, 26.16], [2.82, 3.24, 25.47], [4.22, 4.05, 24.79], [2.82, 3.23, 23.67], [4.22, 4.08, 23.0], [2.8, 4.86, 22.24], [4.21, 4.11, 21.16], [2.81, 4.87, 20.39], [2.88, 3.2, 19.63], [-1.39, 4.04, 28.82], [5.64, 4.85, 27.94], [5.64, 3.23, 27.29], [5.63, 4.86, 26.16], [5.63, 3.24, 25.47], [-1.4, 4.05, 24.79], [5.61, 3.23, 23.67], [-1.43, 4.04, 23.01], [5.62, 4.86, 22.23], [-1.46, 4.04, 21.15], [5.6, 4.89, 20.39], [5.54, 3.2, 19.64], [2.83, 1.6, 28.82], [1.42, 2.41, 27.94], [1.42, 0.79, 27.29], [1.41, 2.42, 26.16], [1.41, 0.8, 25.47], [2.82, 1.61, 24.79], [1.38, 0.78, 23.64], [2.78, 1.6, 22.99], [1.4, 2.43, 22.22], [2.76, 1.59, 21.16], [1.39, 2.4, 20.38], [1.45, 0.78, 19.39], [5.64, 1.6, 28.82], [4.24, 2.41, 27.94], [4.23, 0.79, 27.29], [4.22, 2.42, 26.16], [4.22, 0.8, 25.47], [5.63, 1.61, 24.79], [4.22, 0.82, 23.67], [5.64, 1.6, 23.0], [4.21, 2.43, 22.42], [5.65, 1.6, 21.16], [4.21, 2.44, 20.66], [4.2, 0.9, 19.64], [0.02, 1.6, 28.82], [7.05, 2.41, 27.94], [7.04, 0.79, 27.29], [7.04, 2.42, 26.16], [7.04, 0.8, 25.47], [0.0, 1.61, 24.79], [7.06, 0.79, 23.65], [-0.0, 1.61, 22.92], [7.02, 2.43, 22.24], [-0.02, 1.6, 21.05], [7.01, 2.43, 20.39], [7.02, 0.87, 19.39]], "largest_force_eV_per_A": 0.061}, "run_times": ["structure search with the learned potential PET-MAD and D3 (140 atoms): 322 s on 16 vCPUs (AMD EPYC).", "r²SCAN+rVV10 relaxation of a slab in our DFT code, 6 runs (32 to 140 atoms): 28 to 294 s each on 16 vCPUs (AMD EPYC, Intel Xeon).", "r²SCAN+rVV10 single point of a slab in our DFT code, 7 runs (32 to 140 atoms): 18 to 140 s each on 16 vCPUs (AMD EPYC, Intel Xeon).", "r²SCAN+rVV10 relaxation of a slab in our DFT code (32 atoms): 88 s on 16 vCPUs (Intel Xeon)."]}